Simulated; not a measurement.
{"formula": "SnGeO3", "space_group": "R-3", "property": "band gap under pressure", "method": {"name": "r²SCAN, from cells of slightly less and more volume with the shape and atoms relaxed, at 0 K", "program": "dft", "known_error": "In our tests of r²SCAN on nine mostly stiff crystals without moments, the gap's dE/d ln V was on average 1.0 eV from the measured one and its dE/dP 7 meV per GPa, though a soft crystal's error per GPa can be many times that."}, "notes": ["The slopes leave out spin–orbit coupling, which can change them.", "The remaining notes are on the crystal's structure and ground state.", "The gap in r²SCAN is typically 20 to 30% too narrow, by our tests."], "caution": "Some of these results are doubtful; see the notes after them.", "structure": {"cell": {"a": 15.534, "c": 7.192}, "sites": [["Sn", "18f", 0.0308, 0.2475, 0.4791], ["Ge", "18f", 0.0372, 0.2202, 0.9798], ["O", "18f", 0.0056, 0.7443, 0.215], ["O", "18f", 0.0161, 0.4462, 0.8039], ["O", "18f", 0.0621, 0.8794, 0.9003]], "relaxed_in": "r²SCAN", "starting_structure": "a calculated one from the Alexandria database"}, "values": {"gap_slope_with_pressure_meV_per_GPa": -37.4, "gap_slope_with_log_volume_eV": 1.12, "least_direct_gap_slope_with_log_volume_eV": 0.8, "hydrostatic_bulk_modulus_GPa": 30.0}, "ground_state": {"method": "r²SCAN", "program": "dft", "energy_above_hull_meV_per_atom": 62, "band_gap_eV": 2.22, "band_gap_with_spin_orbit_eV": 2.21, "magnetic_order": "none"}, "notes_on_the_results": {"notes": ["With 2% less and more volume (steps of 0.02 in ln V), and the shape and atoms relaxed, the pressure changes by +0.64 and −0.57 GPa, which is a bulk modulus of 30.0 GPa. Each 1% of volume changes a by 0.37% and c by 0.26%.", "The r²SCAN gap changes by −25 meV when squeezed and by +20 meV when stretched, so dE/d ln V is 1.12 eV and dE/dP is −37.4 meV per GPa.", "The least direct gap changes by −18 meV when squeezed and by +14 meV when stretched, so its dE/d ln V is 0.80 eV and its dE/dP is −26.5 meV per GPa.", "Its elastic constants didn't settle whether the structure is mechanically stable, and these results are for it with its symmetry kept.", "A slope of under 1 eV in the volume is within the method's error, so even its sign is unsure.", "The remaining notes are on the crystal's structure and ground state.", "Another structure of this formula, one from OQMD in space group R-3 too but with its atoms arranged differently, lies 61 meV per atom below the crystal."]}, "run_times": {"this_property": ["r²SCAN relaxation in a fixed cell, 5 runs (30 atoms, 112 k-points): from 21 s (2 steps) to 50 s (7 steps) on 16 vCPUs (AMD EPYC), summing to 2.9 min.", "r²SCAN single point with band energies, 3 runs (30 atoms, 28 k-points, bands at 35 k-points): 14 to 15 s each on 16 vCPUs (AMD EPYC), summing to 44 s.", "Together these used 57 vCPU-minutes."]}}